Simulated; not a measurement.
{"formula": "GdPdAl", "space_group": "P-62m", "property": "magnetic moments under pressure", "method": {"name": "r²SCAN, from cells of slightly less and more volume with the shape and atoms relaxed, at 0 K", "program": "dft", "known_error": "In our tests of r²SCAN on three strongly magnetic metals, the net moment's fall with pressure was within 12% of the measured one in two of them, but three times too small in YFe₂, and in 29 crystals whose d ln m/d ln V was 1 or more, another meta-GGA found no magnetic order in half, and typically differed by a factor of two in the rest."}, "notes": ["The remaining notes are on the crystal's structure and ground state.", "A real form can lie above another if it is made at high pressure or temperature. DFT can also misrank two forms, as r²SCAN puts rutile above anatase, and hcp Co above bcc.", "r²SCAN can choose the wrong magnetic order in a metal."], "caution": "The crystal's structure or ground state is in some doubt; see the notes after the results.", "structure": {"cell": {"a": 7.095, "c": 4.165}, "sites": [["Gd", "3f", 0.4177, 0, 0], ["Pd", "1a", 0, 0, 0], ["Pd", "2d", "1/3", "2/3", 0.5], ["Al", "3g", 0.768, 0, 0.5]], "relaxed_in": "r²SCAN", "starting_structure": "a calculated one from the Materials Project"}, "values": {"log_moment_slope_with_log_volume": 0.08, "hydrostatic_bulk_modulus_GPa": 95.8}, "ground_state": {"method": "r²SCAN", "program": "dft", "energy_above_hull_meV_per_atom": 11, "magnetic_order": "ferromagnetic", "kind_of_order_is_decided_in_this_method": false}, "notes_on_the_results": {"notes": ["With 2% less and more volume (steps of 0.02 in ln V), and the shape and atoms relaxed, in the same magnetic order, the pressure changes by +2.00 and −1.83 GPa, which is a bulk modulus of 95.8 GPa. Each 1% of volume changes a by 0.41% and c by 0.18%.", "The integral of the spin density's size, which is 2.49 μB per atom, changes by −0.17% when squeezed and by +0.17% when stretched, so d ln m/d ln V is 0.08. The net moment changes by −0.014 and +0.013 μB per formula unit.", "The remaining notes are on the crystal's structure and ground state.", "The crystal lies 11 meV per atom above another structure of this formula, one built by analogy with a form of TbPdAl, in space group Pnma.", "The magnetic order is undecided, since the lowest states are too close to rank with confidence."]}, "run_times": {"this_property": ["r²SCAN relaxation in a fixed cell, 7 runs (9 atoms, 588 k-points, spin-polarised): from 20 s (2 steps) to 34 s (3 steps) on 16 vCPUs (AMD EPYC), summing to 3.0 min."]}}